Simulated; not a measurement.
{"formula": "Rb2CuIrCl6", "space_group": "P-3m1", "property": "Mössbauer parameters", "of": {"nucleus": "193Ir"}, "method": {"name": "r²SCAN+rVV10", "program": "dft", "known_error": "These runs use's own PAW data, which differ from the ground state's."}, "notes": ["Spin–orbit coupling is left out, which can move the gradients at and beside Ir. In our tests it moved some heavy elements' by next to nothing, and Bi's in Bi₂Se₃ by over half.", "The remaining notes are on the crystal's structure and ground state.", "r²SCAN binds monovalent Cu in halides too weakly against divalent Cu and the metal, by 0.3 to 0.5 eV for each Cu atom in our tests against measurement. So it makes the real CuCl, CuBr and CuI unstable, and halides with less Cu too stable.", "r²SCAN+rVV10 puts Cu's and Ag's filled d levels too high, so such a compound's gap is typically 1 to 2 eV too narrow, and can close."], "structure": {"cell": {"a": 6.889, "c": 5.929}, "sites": [["Rb", "2d", "1/3", "2/3", 0.259], ["Cu", "1a", 0, 0, 0], ["Ir", "1b", 0, 0, 0.5], ["Cl", "6i", 0.1619, 0.8381, 0.7316]], "relaxed_in": "r²SCAN+rVV10", "starting_structure": "a calculated one, made by putting other elements into a structure from the Materials Project or the Crystallography Open Database and relaxing it with the learned potential PET-OMat"}, "values": {"sites": {"Ir": {"isomer_shift_mm_per_s": -2.17, "quadrupole_splitting_mm_per_s": 0.28, "Vzz_1e21_V_per_m2": 1.79, "asymmetry": 0, "Vzz_axis": "along c"}}}, "ground_state": {"method": "r²SCAN+rVV10", "program": "dft", "energy_above_hull_meV_per_atom": 35, "magnetic_order": "none"}, "notes_on_the_results": {"notes": ["The parameters are for atoms at rest. Velocities are for the γ ray of 73 keV. The splitting has the sign of eQVzz, for the ground level's tabulated quadrupole moment Q of +751 mb (Stone, IAEA, INDC(NDS)-0833, 2021).", "By Löwdin's projections in the DFT code, Ir's d orbitals hold 7.70 electrons, and dxy + dx²−y² − (dxz + dyz)/2 − dz² is +0.01, with z along the axis of Vzz. These counts move charge from anions to cations, so they compare only between sites with like neighbours, and to about 0.03 electron. A positive imbalance makes Vzz more positive, but uneven p orbitals, which aren't counted, often outweigh it.", "The isomer shift is against Ir metal, from the density at the nucleus by a straight line that is fitted to the measured shifts of 7 sites. So few sites make the known error itself unsure, and five of them are complex ions, which we calculated in salts of our own choice."]}, "run_times": {"this_property": ["r²SCAN+rVV10 single point with electric field gradients (10 atoms, 180 k-points): 44 s on 4 vCPUs (Intel Xeon).", "r²SCAN+rVV10 single point (10 atoms, 180 k-points): 27 s on 4 vCPUs (Intel Xeon).", "Together these used 4.7 vCPU-minutes."]}}